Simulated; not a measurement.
{"formula": "TiSeS", "space_group": "P2/m", "property": "relaxed structure and formation energy", "method": {"name": "r²SCAN+rVV10", "program": "dft", "known_error": "On layered crystals in our tests, it missed measured formation enthalpies by 0.08 eV per atom and volumes by 1.9% on average. Its competing phases and elements may have used any of our builds. Put on one zero, their energies agreed within 0.13 meV per atom in nine of ten, but about one magnetic run in fifty ended in another state."}, "notes": ["A learned potential took the relaxation's first steps, and DFT finished it. No distortion of lower symmetry was looked for, except any that an order of spins or orbitals brings, so the crystal may be unstable against one.", "The hull is built from a list of measured and predicted phases of these elements, in the same method. Most of those were relaxed by a learned potential and then loosely by DFT, which in a few left the potential's cell as it was.", "In our tests the cohesive energies of 22 transition metals missed by 0.4 eV per atom on average, and a compound carries its elements' errors in proportion.", "The states at the Fermi level are averaged over about 0.1 eV.", "A label such as Ti1 counts that element's sites, in the structure's order.", "The formation energy is relative to ω-Ti (lower in r²SCAN+rVV10 than its usual form), trigonal Se and orthorhombic S₈."], "structure": {"cell": {"a": 6.017, "b": 3.469, "c": 5.955, "beta": 90.99}, "sites": [["Ti", "1a", 0, 0, 0], ["Ti", "1e", 0.5, 0.5, 0], ["Se", "2m", 0.329, 0, 0.7372], ["S", "2n", 0.1713, 0.5, 0.2295]], "relaxed_in": "r²SCAN+rVV10", "before_relaxation": {"source": "a calculated one from the Open Quantum Materials Database", "space_group": "P2/m", "cell": {"a": 5.995, "b": 3.448, "c": 6.437, "beta": 90.5}, "sites": [["Ti", "1a", 0, 0, 0], ["Ti", "1e", 0.5, 0.5, 0], ["Se", "2m", 0.331, 0, 0.7517], ["S", "2n", 0.1697, 0.5, 0.2153]]}}, "values": {"formation_energy_eV_per_atom": -1.407, "energy_above_hull_meV_per_atom": 6, "cohesive_energy_eV_per_atom": 4.97, "band_gap_eV": 0.0, "states_at_fermi_level_per_eV_per_atom": 0.1, "unenhanced_sommerfeld_coefficient_mJ_per_K2_per_mol_of_atoms": 0.23, "density_g_per_cm3": 4.25, "volume_Å3_per_atom": 20.71, "magnetic_order": "none", "dimensions_of_bonding": 2, "is_polar": false, "nearest_neighbours_Å": {"Ti–S": 2.42, "Ti–Se": 2.54}, "neighbours": {"Ti1": "4 S at 2.43 Å and 2 Se at 2.54 Å [TiS₄Se₂ octahedron]", "Ti2": "2 S at 2.42 Å and 4 Se at 2.54 Å [TiS₂Se₄ octahedron, angles 86 to 94°]", "Se": "3 Ti at 2.54 Å", "S": "3 Ti (1 at 2.42 and 2 at 2.43 Å)"}, "shortest_distances_of_other_pairs_Å": {"Ti–Ti": 3.47}, "lowest_mixture_of_other_formulas": [{"formula": "Ti3Se2S4", "space_group": "P3m1", "share_of_atoms": 0.75, "formation_energy_eV_per_atom": -1.446, "structure_is_from": "the Materials Project"}, {"formula": "TiSe2", "space_group": "P-3m1", "share_of_atoms": 0.25, "formation_energy_eV_per_atom": -1.304, "structure_is_from": "the Materials Project"}], "energy_above_that_mixture_meV_per_atom": 3}, "notes_on_the_results": {"notes": ["Through its 2 Se and 4 S, Ti1 shares edges with 6 Ti. Through its 4 Se and 2 S, Ti2 shares edges with 6 Ti.", "The strongest bonds, judged by their lengths, form layers, and the shortest contact between those is Se–Se at 3.52 Å.", "The crystal lies 6 meV per atom above another structure of this formula, one from the Materials Project in space group P3m1. That structure has a formation energy of −1.413 eV per atom and 20.7 Å³ per atom, and is listed with 3 atoms in its primitive cell. On its own mesh of k-points, that structure's gap is zero in r²SCAN+rVV10.", "No lower state came from starting with parallel spins.", "It has no gap, as the valence and conduction bands overlap, by at least 0.32 eV."]}, "run_times": {"relaxation_and_ground_state": ["The learned potential PET-MAD, first guess at the structure, which DFT may not use (6 atoms): 10 s on 4 vCPUs (AMD EPYC).", "r²SCAN+rVV10 single point, 4 runs (6 atoms): from 12 s (72 k-points, spin-polarised) to 25 s (240 k-points, spin-polarised, light settings) on 4 vCPUs (Intel Xeon), summing to 69 s.", "r²SCAN+rVV10 relaxation, 2 runs (6 atoms): 16 s (288 k-points, 8 steps) and 38 s (672 k-points, 4 steps) on 16 vCPUs (Intel Xeon).", "r²SCAN+rVV10 single point with band energies, 2 runs (6 atoms, 350 k-points): 8 s (bands at 486 k-points) and 23 s (bands at 1,631 k-points) on 16 vCPUs.", "r²SCAN+rVV10 single point with band energies, 2 runs (6 atoms, 350 k-points): 14 s (bands at 19 k-points) and 14 s (bands at 10 k-points) on 4 vCPUs (Intel Xeon).", "Together these used 30 vCPU-minutes."]}}